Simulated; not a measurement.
{"series": "Responses to fields and strains: Fluorite oxides with 2 Si on cation sites, in a cell of 32 formula units, as a (001) film at +1% strain", "what_changes": "the host", "about": "These values are gathered from the members' own records, and the series may have further members that aren't given here. A pair of members is compared in the methods that have both. The methods disagree on it if two put it in opposite orders, each by more than any stated margin, and it's otherwise too close to tell if one is within that margin. Signs are counted likewise. A percentage is null where the mean size is within the margin. Agreement between methods doesn't show that they're right.", "quantities": [{"quantity": "the tetragonal phase's static permittivity normal to the film, with its fourfold axis in the film's plane", "methods_and_checks": ["DFT, for one domain at 0 K, from structures that the learned potential PET-MAD proposed. Each functional has its own relaxations. Against measurements, the static permittivity of stress-free cells in r²SCAN+rVV10 had errors of −31 to +145% (8 values) in HfO2 and its alloys and −11 to +27% (6 values) in ZrO2 and its alloys."], "members": [{"member": "Hf0.5Zr0.5O2", "note": "In every method the tetragonal cell has distorted with the cell's own period, and only 30 to 47% of the Hf and Zr that could have eight bonds keep them. That can halve its permittivity. The tetragonal phase's ions don't respond linearly to fields of ±1 MV/cm in r²SCAN+rVV10, so its linear values may hold only for much smaller ones.", "r²SCAN+rVV10": 36.3, "r²SCAN": 31.5, "PBEsol": 33.4, "LDA": 52.9}, {"member": "HfO2", "note": "In every method the tetragonal cell has distorted with the cell's own period, and only 13 to 33% of the Hf and Zr that could have eight bonds keep them. That can halve its permittivity.", "r²SCAN+rVV10": 27.7, "r²SCAN": 26.0, "PBEsol": 27.5, "LDA": 28.7}, {"member": "ZrO2", "note": "In every method the tetragonal cell has distorted with the cell's own period, and only 37 to 53% of the Hf and Zr that could have eight bonds keep them. That can halve its permittivity.", "r²SCAN+rVV10": 44.9, "PBEsol": 37.8, "LDA": 42.5}], "agreement": {"margin": 0.4, "all methods": {"on_each_member's_sign": {"agree": 3, "disagree": 0}, "on_each_pair's_order": {"agree": 2, "disagree": 1}}, "PBEsol against r²SCAN+rVV10": {"on_each_member's_sign": {"agree": 3, "disagree": 0}, "on_each_pair's_order": {"agree": 3, "disagree": 0}, "mean_difference": -3.4, "mean_absolute_difference_as_percent_of_the_mean_size": 9.4, "mean_absolute_difference_in_changes_between_members_as_percent_of_their_mean_size": 40.1}, "LDA against r²SCAN+rVV10": {"on_each_member's_sign": {"agree": 3, "disagree": 0}, "on_each_pair's_order": {"agree": 2, "disagree": 1}, "mean_difference": 5.07, "mean_absolute_difference_as_percent_of_the_mean_size": 18.4, "mean_absolute_difference_in_changes_between_members_as_percent_of_their_mean_size": 110.5}, "r²SCAN against r²SCAN+rVV10": {"on_each_member's_sign": {"agree": 2, "disagree": 0}, "on_each_pair's_order": {"agree": 1, "disagree": 0}, "mean_difference": -3.25, "mean_absolute_difference_as_percent_of_the_mean_size": 10.2, "mean_absolute_difference_in_changes_between_members_as_percent_of_their_mean_size": 36.0}}}, {"quantity": "the monoclinic phase's static permittivity normal to the film, with its long axis (when stress-free) in the film's plane and its twofold axis in the film's plane", "methods_and_checks": ["DFT, for one domain at 0 K, from structures that the learned potential PET-MAD proposed. Each functional has its own relaxations. Against measurements, the static permittivity of stress-free cells in r²SCAN+rVV10 had errors of −31 to +145% (8 values) in HfO2 and its alloys and −11 to +27% (6 values) in ZrO2 and its alloys."], "members": [{"member": "Hf0.5Zr0.5O2", "r²SCAN+rVV10": 20.4, "r²SCAN": 20.8, "PBEsol": 21.3, "LDA": 20.4}, {"member": "HfO2", "r²SCAN+rVV10": 19.6, "r²SCAN": 19.9, "PBEsol": 20.6, "LDA": 19.7}, {"member": "ZrO2", "r²SCAN+rVV10": 21.0, "r²SCAN": 21.5, "PBEsol": 21.9, "LDA": 20.7}], "agreement": {"margin": 0.2, "all methods": {"on_each_member's_sign": {"agree": 3, "disagree": 0}, "on_each_pair's_order": {"agree": 3, "disagree": 0}}, "r²SCAN against r²SCAN+rVV10": {"on_each_member's_sign": {"agree": 3, "disagree": 0}, "on_each_pair's_order": {"agree": 3, "disagree": 0}, "mean_difference": 0.4, "mean_absolute_difference_as_percent_of_the_mean_size": 2.0, "mean_absolute_difference_in_changes_between_members_as_percent_of_their_mean_size": 14.3}, "PBEsol against r²SCAN+rVV10": {"on_each_member's_sign": {"agree": 3, "disagree": 0}, "on_each_pair's_order": {"agree": 3, "disagree": 0}, "mean_difference": 0.933, "mean_absolute_difference_as_percent_of_the_mean_size": 4.6, "mean_absolute_difference_in_changes_between_members_as_percent_of_their_mean_size": 7.1}, "LDA against r²SCAN+rVV10": {"on_each_member's_sign": {"agree": 3, "disagree": 0}, "on_each_pair's_order": {"agree": 3, "disagree": 0}, "mean_difference": -0.0667, "mean_absolute_difference_as_percent_of_the_mean_size": 0.7, "mean_absolute_difference_in_changes_between_members_as_percent_of_their_mean_size": 28.6}}}]}